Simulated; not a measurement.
{"formula": "La6FeAl2", "space_group": "P-62m", "property": "electric field gradients and quadrupole couplings", "method": {"name": "r²SCAN", "program": "dft", "known_error": "In our tests on 74 crystals, none a known magnet or with a U, 83 quadrupole couplings lay typically 10% from the measured ones, but small ones can be far off, and in four salts with nearly degenerate d orbitals Fe's Mössbauer splittings were mostly 1.6 to 3 times too large."}, "notes": ["The gradients are for atoms at rest. Vzz is the tensor's principal value of largest size. A coupling is the size of eQVzz/h, for the isotope's tabulated quadrupole moment Q (Stone, IAEA, INDC(NDS)-0833, 2021). A site's number counts its element's sites in the structure's order.", "The remaining notes are on the crystal's structure and ground state.", "r²SCAN puts the magnetic metals Cr, Fe and Co too low in energy beside many of their compounds, so one that has been made can seem unstable, most of all where that element is among its competing phases.", "r²SCAN can give a metal moments that are too large, or that the real one lacks, and can choose the wrong order."], "caution": "Some of these results are doubtful; see the notes after them.", "structure": {"cell": {"a": 8.27, "c": 4.639}, "sites": [["La", "3f", 0.419, 0, 0], ["La", "3g", 0.7674, 0, 0.5], ["Fe", "1a", 0, 0, 0], ["Al", "2d", "1/3", "2/3", 0.5]], "relaxed_in": "r²SCAN", "starting_structure": "a calculated one from the Alexandria database"}, "values": {"sites": {"La1": {"Vzz_1e21_V_per_m2": 14.2, "asymmetry": 0.31, "isotope": "139La", "quadrupole_coupling_size_MHz": 70.8, "highest_NQR_line_MHz": 15.0}, "La2": {"Vzz_1e21_V_per_m2": 3.82, "asymmetry": 0.08, "isotope": "139La", "quadrupole_coupling_size_MHz": 19.0, "highest_NQR_line_MHz": 4.07}, "Fe": {"Vzz_1e21_V_per_m2": -6.23, "asymmetry": 0.1}, "Al": {"Vzz_1e21_V_per_m2": 0.36, "asymmetry": 0.08, "Vzz_axis": "along c", "isotope": "27Al", "quadrupole_coupling_size_MHz": 1.28, "highest_NQR_line_MHz": 0.384}}}, "ground_state": {"method": "r²SCAN", "program": "dft", "energy_above_hull_meV_per_atom": 94, "magnetic_order": "antiferromagnetic"}, "notes_on_the_results": {"notes": ["By Löwdin's projections, Al's p orbital along the axis of Vzz holds 0.80 electrons, and the two across it 0.79 each on average. These counts move charge from anions to cations, so they compare only between sites with like neighbours, and to about 0.03 electron. In our tests an imbalance of under 0.2 electron followed the gradient poorly.", "At La1, La2 and Fe, a coarser mesh of k-points may change the gradient by up to a quarter, or by 0.04 × 10²¹ V/m² where it is small.", "The gradients are those of the magnetic state, whose order, uneven filling of the orbitals or slight distortion can give a site a gradient or an asymmetry that the structure's symmetry forbids. Where it makes a site's atoms differ, the largest is given. Vzz runs from +13.3 to +14.2 at La1 and from +3.63 to +3.82 at La2. An NQR line leaves out the hyperfine field of that order, which would split it.", "The remaining notes are on the crystal's structure and ground state.", "The crystal's relaxation moved far from the starting structure.", "In its magnetic order, a distortion shifts atoms by up to 0.03 Å, which is averaged out in the structure that is given."]}, "run_times": {"this_property": ["r²SCAN single point with electric field gradients, 2 runs (18 atoms, spin-polarised): 2.1 min (180 k-points) and 3.0 min (384 k-points) on 16 vCPUs (AMD EPYC).", "r²SCAN single point (18 atoms, 180 k-points, spin-polarised): 3.5 min on 16 vCPUs (Intel Xeon).", "Together these used 2.3 vCPU-hours."]}}